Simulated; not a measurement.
{"material": "amorphous In₄₇Ga₃₇Zn₁₆ oxide", "family": "amorphous oxide semiconductors", "design": {"base": "In", "second": "Zn", "second_percent": 16, "third": "Ga", "third_percent": 37, "fourth": null, "fourth_percent": 0}, "nominal_atomic_percent": {"Ga": 15.29, "In": 19.42, "O": 58.68, "Zn": 6.61}, "method": "One cell of this glass, which learned potentials quenched from the melt and DFT then relaxed. One cell's values scatter about the glass's. Springs kept the hot anions from pairing. So fast a quench leaves more disorder than a real glass has, and the composition may really crystallise or unmix. VASP then calculated the cells in r²SCAN+rVV10 at one k-point, without spin. A cell counts as relaxed if no force is over 0.15 eV/Å. A learned potential proposes how the ions follow a strain or a field, and directions in which it slides are pinned. That can leave one cell's modulus a fifth too high. The moduli are Voigt's averages, an upper bound. Neighbours are counted within 1.32 times the cation's usual distance to its three nearest anions, and their means are over the cations. The mean bond length averages each kind of bond's median. The formation energy is from the elements' crystals and molecules, whose runs had their own cutoff and k-meshes, with no correction. The electrons' responses are plain r²SCAN's. The spectrum is of independent electrons on a finer mesh, with the empty bands raised by HSE06's shift. Tauc's line is fitted where α is 30,000 to 200,000 per cm, and no gap is given where it ends well below the cells' lowest transitions. The index is at 633 nm, from ε∞ in a finite field, with that spectrum's dispersion.", "check_against_measurements": {"summary": "Against measurements on dense films and bulk glasses of oxides and oxynitrides, this method's mean error, and its root-mean-square error in a change, were: density 1% low and 5% (45 cases); Young's modulus 18% low and 21% (29 cases); index 1% high and 3% (34 cases); dielectric constant κ 3% low and 37% (76 cases); Tauc gap 13% low and 23% (31 cases, and 1 with no value). Over amorphous materials of all sorts, they were 1% high and 2% for 50 bond lengths, and 1% high and 13% for 53 coordination numbers. No formation energy or thermal conductivity was compared.", "properties": {"density": {"bar": "met", "least_change_taken_as_resolved": "12%"}, "Young's modulus": {"bar": "missed, with an error in a change of 21% (23% among films), against a bar of 11% and 64% for predicting no change", "least_change_taken_as_resolved": "26%"}, "refractive index": {"bar": "missed, with an error in a change of 4.1% among films, against a bar of 3.5% and 19% for predicting no change", "least_change_taken_as_resolved": "7%"}, "dielectric constant κ": {"bar": "missed, with an error in a change of 37% (45% among films), against a bar of 15% and 90% for predicting no change", "least_change_taken_as_resolved": "57%"}, "mean bond length": {"bar": "missed, with an error in a change of 2.7% among films, against a bar of 2% and 22% for predicting no change", "least_change_taken_as_resolved": "4%"}, "mean coordination number": {"bar": "missed, with an error in a change of 13% (15% among films), against a bar of 10% and 69% for predicting no change", "least_change_taken_as_resolved": "17%"}}}, "atoms_in_the_cell": {"Ga": 15, "In": 19, "O": 58, "Zn": 7}, "density_g_per_cm3": 6.055, "youngs_modulus_gpa": 99.019, "mean_coordination": 4.927, "mean_bond_length_angstrom": 2.046, "formation_energy_ev_per_atom": -1.821, "bulk_modulus_gpa": 89.466, "shear_modulus_gpa": 37.634, "failures": [], "structure_from_the_learned_potential": {"cubic_cell_side_angstrom": 10.865, "positions_angstrom": {"Ga": [[4.693, 0.233, 6.297], [3.065, 0.36, 1.521], [2.275, 9.59, 4.75], [4.889, 7.875, 4.864], [9.91, 7.878, 9.628], [1.247, 4.104, 8.967], [7.113, 1.517, 10.415], [2.128, 8.366, 9.591], [2.757, 5.401, 4.171], [9.432, 2.313, 8.739], [1.798, 2.13, 3.33], [9.832, 10.854, 10.646], [7.775, 10.434, 4.787], [6.174, 9.895, 1.763], [6.274, 4.029, 1.322]], "In": [[4.854, 2.638, 3.94], [3.542, 3.428, 0.636], [3.519, 7.896, 1.711], [7.648, 10.377, 7.803], [6.234, 3.836, 8.733], [3.35, 3.501, 6.838], [10.58, 1.217, 5.804], [10.511, 8.776, 6.814], [7.647, 6.642, 7.17], [4.64, 0.096, 9.634], [10.639, 5.017, 6.424], [7.81, 3.094, 5.816], [8.182, 1.737, 2.63], [1.732, 0.649, 8.675], [1.279, 5.603, 0.85], [6.831, 8.051, 10.147], [10.72, 10.472, 2.864], [10.372, 4.332, 3.353], [0.655, 7.379, 3.563]], "O": [[6.923, 2.73, 4.042], [4.721, 3.984, 2.333], [4.997, 7.143, 0.3], [8.519, 0.574, 9.441], [2.534, 6.187, 2.551], [3.35, 7.505, 8.459], [4.538, 4.71, 7.929], [2.275, 2.621, 8.407], [10.52, 6.103, 2.133], [10.592, 3.474, 7.882], [6.305, 6.579, 8.783], [3.623, 0.084, 7.755], [6.864, 10.721, 3.226], [0.273, 10.794, 7.369], [0.569, 7.996, 8.605], [5.344, 4.244, 10.591], [0.884, 5.56, 4.612], [4.282, 9.854, 1.56], [0.014, 1.419, 9.945], [10.253, 9.134, 0.083], [9.218, 4.385, 5.044], [5.896, 9.454, 8.725], [8.747, 9.587, 6.095], [8.178, 3.207, 9.839], [4.64, 2.036, 5.944], [2.007, 8.927, 3.027], [9.645, 6.807, 6.754], [9.342, 0.435, 1.47], [0.083, 4.317, 10.484], [5.986, 1.705, 8.946], [6.152, 7.756, 6.168], [2.63, 4.837, 10.227], [3.125, 3.726, 4.711], [1.126, 0.137, 4.583], [2.536, 10.101, 10.027], [9.89, 8.622, 3.172], [1.939, 7.524, 0.316], [6.518, 0.053, 6.11], [1.251, 0.83, 1.844], [1.691, 3.47, 1.898], [3.587, 1.448, 0.123], [3.588, 6.618, 5.296], [4.04, 9.596, 5.262], [0.474, 2.691, 4.453], [8.464, 8.522, 8.633], [8.804, 1.674, 7.006], [7.315, 8.435, 1.296], [6.353, 10.729, 0.122], [9.554, 3.221, 1.824], [7.504, 5.294, 1.618], [9.202, 0.722, 4.243], [5.235, 7.745, 3.105], [1.312, 8.228, 5.665], [7.439, 4.525, 7.197], [6.777, 2.268, 1.21], [9.007, 6.675, 10.643], [1.676, 5.137, 7.367], [3.451, 1.316, 3.142]], "Zn": [[9.0, 4.714, 0.257], [9.253, 7.79, 1.499], [2.406, 6.884, 6.862], [4.317, 5.897, 9.638], [6.321, 6.763, 1.856], [5.082, 7.949, 7.788], [0.235, 2.524, 0.768]]}}, "structure_relaxed_by_dft": {"cubic_cell_side_angstrom": 10.815, "positions_angstrom": {"Ga": [[4.701, 0.245, 6.269], [3.016, 0.382, 1.524], [2.28, 9.602, 4.73], [4.867, 7.821, 4.809], [9.893, 7.814, 9.589], [1.258, 4.07, 8.916], [7.077, 1.478, 10.39], [2.144, 8.327, 9.527], [2.71, 5.329, 4.124], [9.391, 2.272, 8.726], [1.801, 2.207, 3.4], [9.817, 10.769, 10.618], [7.758, 10.325, 4.744], [6.122, 9.802, 1.773], [6.263, 4.002, 1.369]], "In": [[4.847, 2.596, 3.905], [3.534, 3.437, 0.632], [3.485, 7.885, 1.673], [7.647, 10.368, 7.749], [6.199, 3.808, 8.721], [3.348, 3.492, 6.804], [10.525, 1.264, 5.82], [10.461, 8.717, 6.784], [7.625, 6.564, 7.101], [4.606, 0.084, 9.59], [10.581, 4.937, 6.371], [7.705, 3.033, 5.804], [8.143, 1.69, 2.622], [1.713, 0.644, 8.634], [1.251, 5.571, 0.845], [6.822, 8.084, 10.071], [10.699, 10.436, 2.884], [10.19, 4.358, 3.327], [0.655, 7.369, 3.562]], "O": [[6.897, 2.75, 3.981], [4.683, 4.007, 2.36], [4.983, 7.16, 0.273], [8.495, 0.562, 9.432], [2.493, 6.209, 2.544], [3.36, 7.481, 8.385], [4.533, 4.71, 7.883], [2.306, 2.598, 8.378], [10.443, 6.11, 2.116], [10.578, 3.355, 7.786], [6.312, 6.58, 8.727], [3.581, 0.096, 7.691], [6.818, 10.67, 3.211], [0.24, 10.736, 7.349], [0.597, 7.942, 8.545], [5.344, 4.254, 10.576], [0.841, 5.529, 4.575], [4.237, 9.829, 1.528], [0.038, 1.398, 9.915], [10.264, 9.051, 0.118], [9.068, 4.409, 5.033], [5.873, 9.447, 8.617], [8.69, 9.458, 6.056], [8.136, 3.183, 9.818], [4.709, 2.08, 5.94], [1.956, 8.967, 2.99], [9.631, 6.734, 6.786], [9.291, 0.387, 1.484], [0.078, 4.28, 10.407], [5.951, 1.685, 8.912], [6.16, 7.684, 6.082], [2.623, 4.834, 10.172], [3.02, 3.617, 4.653], [1.17, 0.238, 4.606], [2.533, 10.063, 9.994], [9.828, 8.605, 3.221], [1.917, 7.482, 0.3], [6.515, 0.066, 6.054], [1.216, 0.889, 1.856], [1.695, 3.513, 1.91], [3.564, 1.463, 0.121], [3.584, 6.532, 5.245], [4.054, 9.555, 5.218], [0.375, 2.742, 4.443], [8.474, 8.553, 8.625], [8.713, 1.622, 7.002], [7.315, 8.386, 1.285], [6.327, 10.616, 0.107], [9.49, 3.188, 1.787], [7.505, 5.257, 1.697], [9.17, 0.707, 4.25], [5.221, 7.77, 3.039], [1.324, 8.21, 5.622], [7.428, 4.464, 7.205], [6.689, 2.216, 1.232], [8.948, 6.613, 10.569], [1.672, 5.092, 7.312], [3.431, 1.303, 3.147]], "Zn": [[8.945, 4.675, 0.236], [9.218, 7.751, 1.514], [2.39, 6.845, 6.811], [4.31, 5.901, 9.582], [6.304, 6.726, 1.817], [5.088, 7.918, 7.706], [0.265, 2.496, 0.795]]}}, "run_times": ["melt and quench on the learned potential PET-MAD-S 1.6 (with VASP's single points, to correct its pressure), 6 runs (97 to 99 atoms): 2,423 to 5,679 s each on 16 vCPUs (AMD EPYC, Intel Xeon).", "r²SCAN+rVV10 relaxation in VASP, 6 runs (97 to 99 atoms): 762 to 5,537 s each on 16 vCPUs (AMD EPYC, Intel Xeon).", "r²SCAN response to a field in VASP, 4 runs (97 to 99 atoms): 1,922 to 4,896 s each on 16 vCPUs (AMD EPYC).", "r²SCAN+rVV10 force constants in VASP, 4 runs (97 to 99 atoms): 2,125 to 6,015 s each on 16 vCPUs (AMD EPYC, Intel Xeon).", "r²SCAN+rVV10 elastic constants in VASP, 6 runs (97 to 99 atoms): 2,482 to 5,724 s each on 16 vCPUs (AMD EPYC).", "HSE06 levels in VASP, 4 runs (97 to 99 atoms): 270 to 803 s each on 16 vCPUs (AMD EPYC, Intel Xeon).", "r²SCAN optical spectrum in VASP, 4 runs (97 to 99 atoms): 2,071 to 3,078 s each on 16 vCPUs (AMD EPYC)."]}